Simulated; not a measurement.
{"formula": "BaPdRhO6", "space_group": "P312", "property": "altermagnetism and spin splitting", "method": {"name": "r²SCAN", "program": "dft", "known_error": "Its classing of a given order agreed with a second analysis for all 137 antiferromagnets in our tests, so it is as sure as the calculated order and structure."}, "notes": ["The remaining notes are on the crystal's structure and ground state.", "r²SCAN can choose the wrong magnetic order, or give one to a crystal that really has none."], "caution": "The crystal's structure or ground state is in some doubt; see the notes after the results.", "structure": {"cell": {"a": 5.203, "c": 5.758}, "sites": [["Ba", "1a", 0, 0, 0], ["Pd", "1d", "1/3", "2/3", 0.5], ["Rh", "1f", "2/3", "1/3", 0.5], ["O", "6l", 0.3794, 0.0074, 0.6867]], "relaxed_in": "r²SCAN", "starting_structure": "a calculated one from the Alexandria database"}, "values": {"is_altermagnet": false, "largest_spin_moment_within_a_sphere_μB": 1.06}, "ground_state": {"method": "r²SCAN", "program": "dft", "energy_above_hull_meV_per_atom": 95, "magnetic_order": "antiferromagnetic"}, "notes_on_the_results": {"notes": ["In the calculated order, spins are parallel out to 5.20 Å, and opposed in all of the Rh–Rh pairs at 5.76 Å and in all at 7.76 Å. The real crystal's pattern can be another.", "It isn't an altermagnet, since a translation takes one spin's atoms to the other's, which makes the two spins' bands the same at every k-point. None of the orders that were searched is one.", "The remaining notes are on the crystal's structure and ground state.", "Without a U, the gap in r²SCAN of a compound with moments on an open d shell can be several times too narrow.", "The ground state leaves out spin–orbit coupling, which is strong on Rh, and can change or remove the moments, and with them the order and any gap."]}}